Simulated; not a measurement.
{"formula": "Ni2BiS", "space_group": "I-42d", "property": "optical response and colour of a metal", "method": {"name": "r²SCAN", "program": "dft", "known_error": "In our tests on 21 metals, its reflectance near 633 nm missed the measured one by 4 percentage points in the median, but by 19 to 28 in copper, TiN and AuAl₂, and in an earlier test by 38 in VN."}, "notes": ["The spectrum is that of independent particles, without local fields or spin–orbit coupling. The free electrons' damping isn't calculated, but taken as 0.1 eV. The transitions between bands are smeared by 0.1 eV, and their lifetimes, which would smooth peaks and dips, are left out.", "A reflectance is a flat surface's at normal incidence, and the colour is that of its mirror reflection in daylight. They and ε are means over polarisations. The film is free-standing and has that mean ε, and the sunlight is AM1.5G. The sphere is far smaller than the wavelength, and a value for a range is a mean over photon energy.", "The lowest plasmon is taken as the first energy at which ε₁ rises through zero with an ε₂ under 2, or under 5 if that zero is sharp. The strongest peak of energy loss can lie far higher. Over 8 eV ε₁ often grazes zero, so the plasmon can be many eV wide, and another zero could have counted. Its energy hasn't been tested against measurement."], "structure": {"cell": {"a": 4.654, "c": 13.309}, "sites": [["Ni", "8d", 0.3855, 0.25, 0.125], ["Bi", "4a", 0, 0, 0], ["S", "4b", 0, 0, 0.5]], "relaxed_in": "r²SCAN", "starting_structure": "a calculated one from the Alexandria database"}, "values": {"unscreened_plasma_energy_of_free_electrons_eV": 2.92, "least_unscreened_plasma_energy_over_polarisations_eV": 2.76, "polarisation_of_plasmon_and_onset": "along c", "lowest_plasmon_eV": 18.51, "interband_onset_eV": null, "reflectance_percent": {"450 nm": 53, "550 nm": 54, "633 nm": 58, "650 nm": 59}, "permittivity_at_633_nm": {"ε1": -3.5, "ε2": 21}, "interband_ε2": {"0.5 eV": 44, "0.75 eV": 45, "1 eV": 40, "1.25 eV": 41, "1.5 eV": 28, "2 eV": 20, "3 eV": 12, "5 eV": 5.9}, "plasmonic_quality_−ε1/ε2_at_633_nm": 0.17, "colour_CIELAB": {"L*": 79, "a*": 1, "b*": 2, "C*": 3}, "sunlight_absorbed_by_an_opaque_piece_percent": 41, "daylight_through_a_10_nm_film_percent": 24, "width_of_hyperbolic_range_eV": 0.0, "absorption_of_a_small_sphere_in_water_um2_per_um3": {"400 to 700 nm": 17, "700 to 1350 nm": 4.3}, "mean_interband_ε2_from_800_to_2500_nm": 40}, "ground_state": {"method": "r²SCAN", "program": "dft", "energy_above_hull_meV_per_atom": 84, "magnetic_order": "none"}, "notes_on_the_results": {"notes": ["The free electrons' plasma energy is 2.92 eV (2.8 across c and 3.2 along c). The plasmon is given for light polarised along c, where the crystal conducts best. That polarisation's ε₁ first rises through zero at 0.39 eV, but with an ε₂ of 61 that is too damped to count as a plasmon. The lowest zero that is sharp, or has little loss, is the plasmon at 18.51 eV.", "Up to 8 eV, the mean ε₂ of the transitions between bands has a local peak of 45 at 0.8 eV. For light polarised along c, the ε₂ of the transitions between bands is already over 1 at 0.3 eV, the lowest energy that is looked at, so no onset is given. A clear window, in which it stays under 1 just above the plasmon, is looked for only where the plasmon lies under 5 eV.", "At 633 nm, by axis, ε is −6.4 + 20i across c and 2.2 + 23i along c. Depending on the polarisation, it reflects 61% across c and 54% along c, a contrast of 6 points by the unrounded values.", "The absorption of a small sphere of it in water has no strong, clear peak between 0.5 and 5 eV, but rises to 90 μm² per μm³ by 5 eV. The sphere's plasmon needs ε₁ near −3.5 and a small ε₂.", "From 1.49 eV to 2.44 eV, ε₁ is negative for one polarisation and positive for another, and that is the widest of several such stretches. But to count as hyperbolic it has to be larger in size than ε₂ in both, and no such range is 0.05 eV wide. Within that stretch it comes nearest at 1.76 eV, where ε is −6.3 + 26i across c and 4.1 + 23i along c.", "The remaining notes are on the crystal's structure and ground state.", "Another structure of this formula, one from Alexandria in space group Pmma, lies 40 meV per atom below the crystal."]}, "run_times": {"this_property": ["r²SCAN single point with independent-particle optics (8 atoms, 400 k-points, 200-point k-mesh for the optics, 121 bands, k·p interpolation between the k-points): 2.7 min on 4 vCPUs (Intel Xeon)."]}}